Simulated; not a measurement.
{"formula": "Ti2FeRh5B2", "space_group": "P4/mbm", "property": "surface energy and work function", "of": {"face": "(1 0 0)", "terminations": ["FeRh, with Rh at 0.66 Å beneath it as cut", "Rh, with B at 0.49 Å beneath it as cut"]}, "method": {"name": "r²SCAN on a slab", "program": "dft"}, "notes": ["The cut breaks 21.8 Ti–Rh (2.72 to 2.89 Å), 14.6 Fe–Rh (2.56 Å), 14.6 Rh–Rh (2.68 to 2.93 Å), 7.3 Rh–B (2.21 Å) and 7.3 Ti–B (2.79 Å) bonds per nm², for the two new faces together.", "The slab's two sides differ, so its energy and stress are their means, and any pair of numbers is in the order of the terminations.", "The slab is bare and stoichiometric. A learned potential (PET-OMat) chose its cut and starting positions, from which r²SCAN relaxed it, with its middle held.", "The remaining notes are on the crystal's structure and ground state.", "r²SCAN puts the magnetic metals Cr, Fe and Co too low in energy beside many of their compounds, so one that has been made can seem unstable, most of all where that element is among its competing phases.", "r²SCAN can give a metal moments that are too large, or that the real one lacks, and can choose the wrong order."], "caution": "Some of these results are doubtful; see the notes after them.", "structure": {"cell": {"a": 9.123, "c": 3.013}, "sites": [["Ti", "4g", 0.176, 0.676, 0], ["Fe", "2a", 0, 0, 0], ["Rh", "2c", 0, 0.5, 0.5], ["Rh", "8j", 0.0718, 0.2153, 0.5], ["B", "4g", 0.3747, 0.8747, 0]], "relaxed_in": "r²SCAN", "starting_structure": "a calculated one from the Materials Project", "slab": {"atoms": 40, "thickness_A": 18.2, "surface_cell": {"a": 3.01, "b": 9.12, "gamma": 90.0}}}, "values": {"mean_surface_energy_J_per_m2": null, "work_function_eV": null}, "ground_state": {"method": "r²SCAN", "program": "dft", "energy_above_hull_meV_per_atom": 63, "magnetic_order": "ferromagnetic"}, "notes_on_the_results": {"notes": ["The slab, or the cell that it's set against, may not have kept the crystal's state of spins and orbitals. So its figures are unreliable, and none is given as a value."], "on_the_method": {"known_error": "None applies, since it gives no value."}}, "run_times": {"this_property": ["The learned potential PET-OMat, first guess at the structure, which DFT may not use (20 atoms): 8 s on 4 vCPUs (AMD EPYC).", "The learned potential PET-OMat, screening and relaxations of candidate slabs, 5 runs: from 40 s (at most 96 atoms, 1 face) to 2.1 min (at most 96 atoms, 7 faces) on 16 vCPUs (AMD EPYC), summing to 6.5 min.", "r²SCAN relaxation in a fixed cell, 6 runs (spin-polarised, cell with vacuum): from 2.9 min (40 atoms, 48 k-points, 6 steps) to 29 min (60 atoms, 24 k-points, 5 steps) on 16 vCPUs, summing to 73 min.", "r²SCAN single point, 9 runs (spin-polarised): from 2.7 min (40 atoms, 108 k-points, cell with vacuum) to 12 min (60 atoms, 54 k-points, cell with vacuum) on 16 vCPUs, summing to 52 min.", "Together these used 35 vCPU-hours.", "These runs were for 6 cuts of its faces together."]}}